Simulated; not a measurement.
{"formula": "VH2", "space_group": "I4/mmm", "property": "magnetocrystalline anisotropy and orbital moments", "method": {"name": "r²SCAN with spin–orbit coupling, in the projected form, by second variation, summed by tetrahedra", "program": "dft", "known_error": "On 20 ferromagnetic metals in our tests, given their measured structures and orders, it had the measured easy direction for 16 and the anisotropy constant within a factor of two for 10, but another order can reverse its sign. r²SCAN has no unique form for spins that can tilt. On 60 random magnets with small cells, in the DFT code but with smearing, older PAW data and coarser k-meshes, the spin–orbit part in its multicollinear form, which we trust less, differed from the projected form's by a median of 21%, and had the other sign for 6. In the projected form, second variation came within 10% of self-consistent runs for 56 of the 58 of those that had both."}, "notes": ["In the calculated order, spins are opposed in all of the V–V pairs at 3.01 Å and in none at 3.09 Å. The real crystal's pattern can be another."], "caution": "The crystal's structure or ground state is in some doubt; see the notes after the results.", "values": {"anisotropy_constant_MJ_per_m3": 0.82, "anisotropy_energy_meV_per_magnetic_atom": 0.1, "easy_axis": "c", "direction_is_clear_of_the_k_point_error": true, "orbital_moments_μB": {"spins along c": {"V": -0.016}, "spins along a": {"V": -0.01}}}, "structure": {"cell": {"a": 3.087, "c": 4.155}, "sites": [["V", "2a", 0, 0, 0], ["H", "4d", 0, 0.5, 0.25]], "relaxed_in": "r²SCAN", "starting_structure": "a measured one from the Crystallography Open Database"}, "ground_state": {"method": "r²SCAN", "program": "dft", "energy_above_hull_meV_per_atom": 0, "magnetic_order": "antiferromagnetic"}, "notes_on_the_results": {"notes": ["Spin–orbit coupling is added to the collinear state by second variation. In r²SCAN the spin moments within atomic spheres are V ±1.31 μB.", "The easy axis is c. Spins at right angles to it, along a, cost 0.102 meV per magnetic atom more, so K = 0.82 MJ/m³, to within about 0.02 from the k-points and how they are summed.", "In meV per magnetic atom, the energy along a less that along c is made of +0.124 from spin–orbit coupling in second variation with smearing, +0.000 from removing the smearing and −0.022 from the dipolar fields between the atoms (without a sample's shape). Half the change in each element's spin–orbit energy is V +0.124, H +0.000. That splits what two elements cause together equally between them, and would add up to the first part if second order were exact.", "Orbital moments are means over a site's atoms, projected on orthogonalised (Löwdin) atomic orbitals, in second variation, and positive where parallel to the atom's spin.", "The dipolar part is summed over the spin density of the run without spin–orbit coupling. It leaves out each atom's field on itself, taking an atom to be all the points that lie nearest to it. With touching spheres as the atoms, it would be −0.019 meV per magnetic atom, in place of −0.022.", "In its projected form, r²SCAN sees the spin density only along the direction that is being tested, so a tilt of the spins away from that direction has no exchange field.", "The finest k-mesh has 6,912 points. The directions' energies are summed on it by tetrahedra, which have no smearing but converge more slowly with the k-mesh. The density, the spin and orbital moments and the elements' shares have a Gaussian smearing of 0.1 eV. The PAW data and the cutoff, of 561 eV, are the defaults of the DFT code.", "The anisotropy is for 0 K, and includes the dipolar energy. We haven't tested the orbital moments against measurements. The anisotropy belongs to the distorted crystal, and can be quite different in space group Fm-3m, with which the relaxation began.", "The remaining notes are on the crystal's structure and ground state.", "The crystal's relaxation began in space group Fm-3m with 3 atoms in the primitive cell, and didn't keep that symmetry.", "Only some starts reach its moments, and DFT often gives such a metal moments that the real one lacks, so this one's may not be real."]}, "run_times": {"this_property": ["r²SCAN single point (6 atoms, 864 k-points, spin-polarised): 6 s on 4 vCPUs (Intel Xeon).", "NumPy and SciPy, dipolar sum over the spin density: 3 s on 4 vCPUs (Intel Xeon).", "r²SCAN single point with force-theorem magnetic anisotropy, continued from the converged state (6 atoms, 864 k-points, 6,912-point k-mesh for the non-self-consistent bands, spin-polarised): 44 s on 4 vCPUs (Intel Xeon).", "Together these used 3.5 vCPU-minutes."]}}